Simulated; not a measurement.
{"defect": "a vacancy of O", "passivant": "Cl", "place": "0.7 Å into the amorphous InGa₃Zn₂O₈ from interface 1, amorphous InGa₃Zn₂O₈ under amorphous HfO₂", "stack": "amorphous HfO₂ on amorphous InGa₃Zn₂O₈", "series": ["the passivants of one O vacancy (at O257, a vacancy of O) in a stack of amorphous HfO₂ on amorphous InGa₃Zn₂O₈, by the passivant", "Cl, at the vacancy that O257 leaves in a stack of amorphous HfO₂ on amorphous InGa₃Zn₂O₈, and in stacks made from the same glass, by the channel's share of In among In and Ga"], "model": "The clean cell has 260 atoms and is 11.0 × 11.0 Å in the plane. It repeats 14 Å of amorphous InGa₃Zn₂O₈ and 12 Å of amorphous HfO₂, with no vacuum. The periodic stack has 14 Å of amorphous InGa₃Zn₂O₈ and 12 Å of amorphous HfO₂, with two abrupt interfaces and no hydrogen. Both glasses were melted and quenched together, with walls to keep their cations from mixing, on the learned potential NEP89, and then annealed on the learned potential PET-MAD, while a restraint kept the layers from polarising along the normal. This one was chosen from 8 that r²SCAN relaxed, by their energies, gaps, built-in fields and odd coordinations. It was quenched as InGaZnO₄, and Ga then replaced half of the In, evenly in depth and on the sites with fewer neighbours. r²SCAN aged it by keeping whichever of 601 local disturbances lowered it, and relaxed its atoms and its period at a fixed area. The glass rearranged on that replacement, with atoms moving by up to 2.3 Å, so a site may have other neighbours than in the InGaZnO₄ stack. It is one model of many possible local structures.", "method": "Plane-wave PAW DFT in our DFT code, with waves that fade out about a cutoff of 510 eV and end at 561, the one k-point (¼, ¼, ¼) and 0.01 eV of Gaussian smearing. The meta-GGA r²SCAN and the screened hybrid HSE06 each relaxed all the atoms, at a fixed lattice. The learned potential PET-MAD, which knows no charge, relaxed 50 starts of the bare defect and 44 with the passivant, and proposed their forms. Rough neutral single points, and then the relaxed states' orbitals, suggested which charges could be stable with the Fermi level between about 0.0 and 4.5 eV on HSE06's scale below. No charge past ±4 was tried, nor past ±2 in a cell that differs from the clean one only by an O atom or an added H. r²SCAN relaxed the likeliest forms, and any that were built by rule, with the charge +2, +1 or 0 when bare and +1 or 0 with the passivant. In each charge that the bare defect or the passivated one held, it also relaxed any new form among the lowest two that another learned potential found from those forms and 32 or more distortions. For the bare and the passivated defect that search had two rounds, whose starts and forms are counted together, repeats included. The second had more and other distortions, and handed up to twice as many forms to r²SCAN. HSE06 relaxed the lowest of them, and further starts. Each charge's lowest state was then solved again with a free spin and a search for lower electronic states. A charge counts only if it stays at the defect, and its periodic images are removed by this study's own solution of Komsa and Pasquarello's model for layered dielectrics. The single points are only of the charges that HSE06 holds. So small a cell can't show a shallow level. A layer's band edges are calculated apart, in the same functional on a k-mesh, and lined up by the potential at its inner atoms. They are the bulk material's, and lack a thin layer's confinement, though a monolayer's are those of the lone sheet. A crystal's have r²SCAN's shift from spin–orbit coupling, which nothing else has, and a glass's lie in the tails of its bands. No energy has vibrations or temperature.", "known_errors": "Against 10 measured activation energies of H₂'s reaction with dangling bonds and of the H's loss, with zero-point terms, HSE06 was 0.35 eV off on average (16% of their size). That missed our marks, but beat predicting no change between like cases. The others' mean misses were: HISS 0.36 eV (17%), r²SCAN 0.39 eV (18%). At the Si and Ge of a channel, its barriers counted from H₂ in the gas were on average 0.33 eV too low (21%), and its energies to free an H atom 0.48 eV too high (18%). Some of the measured barriers count from H₂ dissolved in the oxide, which could move that first error by 0.1 eV (6%) either way. Those are all in Si, SiGe, SiC or SiO₂, and no other material's, passivant's or step's energy was checked. r²SCAN's anharmonic X–H stretches were on average 2.6% from 12 measured ones, some of them on free surfaces. That failed our check, as it did no better between like cases than predicting no change. Against 10 measured levels of dangling bonds at Si and SiC under SiO₂, HSE06 was 0.58 eV off on average (28% of the gap). That failed our check, as it did no better between like cases than predicting no change. On Si its +1/0 levels were on average 0.31 eV too low (28%), and its 0/−1 levels 0.13 eV too high (12%). On SiC those of a C adatom over a second-layer C, which may not be the measured centre, were 2.01 eV too high (62%). Against 46 measured levels of main-group defects in bulk crystals, placed in the middle of such stacks' channels, HSE06 gave a value for 43, and was 0.13 eV off on average (7% of the gap). That missed our marks, but beat predicting no change between like cases. Against 24 measured levels of transition metals placed likewise, HSE06 was 0.18 eV off on average (13% of the gap). That passed our check. Against 9 measured levels in insulators, which are less surely assigned, HSE06 gave a value for 7, and was 0.54 eV off on average (8% of the insulator's calculated gap), mostly too low. That missed our marks, but beat predicting no change between like cases. Against 36 measured valence offsets at insulators, HSE06 was 0.73 eV off on average (36% of their size), mostly too low. That missed our marks, but beat predicting no change between like cases. HSE06's isotropic hyperfine couplings were a median of 22% from 9 measured ones. That missed our marks, but beat predicting no change between like cases. A 4×4 k-mesh moved r²SCAN's formation energies of seven defects by up to 0.03 eV (about 1%) in a stack on Si that is 12 Å wide, and a Si vacancy's by 0.18 eV (about 5%) in one of 11 Å. The search for forms had one round unless the method says two, and it can miss a lower one, above all in a glass. After one round, a harder search put some charge over 0.1 eV lower in r²SCAN in 18 of 70 random defects, by 0.55 eV on average (19% of those formation energies) and up to 1.3. After two, a third round did so in 8 of 50 others, by 0.47 eV on average (23% of those formation energies) and up to 1.0. A state with fewer than two unpaired electrons had our DFT code's light search for lower electronic states, and its standard one lowered none of 180 such states. In 139 defects, VASP's r²SCAN levels on the same structures differed by 0.02 eV on average (0.8% of the first layer's HSE06 gap). In 73 cases drawn at random, a wider search from another seed found a passivated form over 0.1 eV lower in r²SCAN for 21, by up to 3.44 eV (74% of its binding energy). In 69 cases, VASP's r²SCAN binding energy on the same structures differed by 0.03 eV on average (0.5%).", "notes": ["In HSE06 the valence band of amorphous HfO₂ reaches into the gap of amorphous InGa₃Zn₂O₈, to 0.54 eV, so a level or a Fermi level under that lies in that band.", "Bare: In r²SCAN charge +2 lies 0.56 eV lower, by its relaxation alone, once the defect has moved to a site nearby, which isn't counted here.", "Bare: In HSE06 these atoms have left their sites in the clean stack, by up to 1.5 Å: in charge +1, Zn51. The energies and levels of such a charge include that rearrangement.", "Bare: No vacancy was annealed. An ionic glass can close up around an ionised one, so charge +2 may reach lower forms, which would raise its levels. In two bulk cells of amorphous IGZO, anneals gained 0.5 to 0.9 eV, though much of that may have been the glass's own ageing.", "Bare: A level within about 1 eV of an edge of amorphous InGa₃Zn₂O₈ may be that of a carrier which the glass traps by itself, beside the defect.", "Bare: At a level outside the gap of amorphous InGa₃Zn₂O₈, one of the two charges would in time give its carrier to those bands. It stays at the defect here, since this thin cell's gap is wider or its own atoms hold it.", "With the passivant: Other charges were tried only in r²SCAN, which gave none that HSE06 took up. This cell can't show a shallow level.", "Bare: In HSE06's charge +2 and +1 the atoms that have moved or rebonded reach nearly or right across the cell, so that form may need its own periodic images. "], "conventions": "Edges, levels and orbitals count from each functional's own valence edge of amorphous InGa₃Zn₂O₈, where that layer comes nearest to the bare defect. A built-in field makes that edge vary with depth, which moves any energy that changes the charge. A binding energy is what it takes to remove the passivant, and a reaction energy is negative where passivation gives energy off. An energy at an edge or at mid-gap has the Fermi level there in amorphous InGa₃Zn₂O₈, and each defect in its lowest held charge. Atoms keep their numbers in the clean stack, added ones follow those, and z runs across the layers. Each near atom is at its periodic image nearest the defect, so a bond may cross the cell's edge. An IAO charge is an atom's charge in our DFT code's intrinsic atomic orbitals.", "band_edges_eV": {"HSE06": {"amorphous InGa₃Zn₂O₈": {"valence": 0.0, "conduction": 2.86}, "amorphous HfO₂": {"valence": 0.54, "conduction": 6.09}}, "HISS": {"amorphous InGa₃Zn₂O₈": {"valence": 0.0, "conduction": 3.81}, "amorphous HfO₂": {"valence": 0.57, "conduction": 6.93}}, "TASK": {"amorphous InGa₃Zn₂O₈": {"valence": 0.0, "conduction": 2.71}, "amorphous HfO₂": {"valence": 0.4, "conduction": 5.72}}, "r²SCAN": {"amorphous InGa₃Zn₂O₈": {"valence": 0.0, "conduction": 1.71}, "amorphous HfO₂": {"valence": 0.43, "conduction": 4.88}}}, "binding_energy_eV": {"against a free Cl atom": {"with both in charge +1": {"HSE06": 3.53, "HISS": 3.92, "r²SCAN": 3.63}, "at the valence edge": {"HSE06": -0.26, "HISS": -0.51, "r²SCAN": 0.85}, "at mid-gap": {"HSE06": 1.17, "HISS": 1.39, "r²SCAN": 1.71}, "at the conduction edge": {"HSE06": 2.61, "HISS": 3.02, "r²SCAN": 2.56}}}, "reaction_energy_at_mid-gap_eV": {"exchanging atoms with Cl₂ molecules": {"HSE06": 0.13, "HISS": -0.18, "r²SCAN": -0.41}, "from HCl, giving off 1/2 H₂": {"HSE06": 1.11, "HISS": 0.83, "r²SCAN": 0.56}}, "effect on the gap of amorphous InGa₃Zn₂O₈": {"bare, it has the charge +2 across the gap, as a fixed charge or an ionised donor; with the passivant, it has the charge +1 across the gap, as a fixed charge or an ionised donor": ["HSE06", "r²SCAN"], "bare, it has a deep level in the gap; with the passivant, it has the charge +1 across the gap, as a fixed charge or an ionised donor": ["HISS"]}, "lowest_held_charges_as_the_Fermi_level_rises_through_that_gap": {"bare": {"HSE06": ["+2"], "HISS": ["+2", "0"], "TASK": ["+2", "0"], "r²SCAN": ["+2"]}, "passivated": {"HSE06": ["+1"], "HISS": ["+1"], "r²SCAN": ["+1"]}}, "charge_transition_levels_eV": {"bare": {"+2/+1, which are never the lowest together in HSE06": {"HSE06": 3.78, "HISS": 4.43, "TASK": 3.13, "r²SCAN": 2.78}, "+2/0": {"HSE06": 3.06, "HISS": 3.67, "TASK": 2.46, "r²SCAN": 2.12}, "+1/0, which are never the lowest together in HSE06": {"HSE06": 2.33, "HISS": 2.91, "TASK": 1.78, "r²SCAN": 1.46}}, "passivated": "No deep level was found."}, "agreement_of_the_functionals": {"spread_of_the_binding_energy_at_mid-gap": "0.54 eV, or 46% of HSE06's binding energy", "all_give_the_reaction_with_the_elements_one_sign": false, "all_give_one_effect_on_the_gap": false}, "bare_at_mid-gap_in_HSE06": [{"charge": "+2", "net_spin_moment_mu_B": 0, "atoms": [{"atom": "Ga11", "bonds_angstrom": {"O191": 1.793, "O78": 1.828, "O130": 1.853, "O195": 1.857}, "bond_angles_degrees": [93.6, 105.1, 107.7, 107.9, 118.6, 120.1], "iao_charge": 1.04, "iao_charge_in_the_clean_stack": 1.04}, {"atom": "Zn51", "bonds_angstrom": {"O78": 1.907, "O114": 1.94, "O209": 1.998}, "bond_angles_degrees": [82.4, 122.3, 143.4], "iao_charge": 1.52, "iao_charge_in_the_clean_stack": 1.54}, {"atom": "Hf174", "bonds_angstrom": {"O201": 1.944, "O130": 2.005, "O117": 2.008, "O210": 2.015, "O89": 2.229}, "iao_charge": 1.56, "iao_charge_in_the_clean_stack": 1.57}, {"atom": "Ga2", "bonds_angstrom": {"O195": 1.822, "O249": 1.838, "O212": 1.841, "O90": 1.854}, "bond_angles_degrees": [92.0, 92.6, 101.4, 118.3, 120.7, 131.3], "iao_charge": 1.05, "iao_charge_in_the_clean_stack": 1.06}, {"atom": "O78", "bonds_angstrom": {"Ga11": 1.828, "Zn51": 1.907, "In28": 2.156}, "bond_angles_degrees": [100.9, 121.7, 127.4], "iao_charge": -0.95, "iao_charge_in_the_clean_stack": -0.8}, {"atom": "O91", "bonds_angstrom": {"Hf147": 1.966, "Hf144": 2.067, "In23": 2.473}, "bond_angles_degrees": [83.8, 104.5, 149.4], "iao_charge": -0.77, "iao_charge_in_the_clean_stack": -0.76}, {"atom": "Ga15", "bonds_angstrom": {"O237": 1.832, "O182": 1.834, "O82": 1.88, "O218": 1.896}, "bond_angles_degrees": [86.6, 97.2, 102.2, 119.1, 119.7, 128.0], "iao_charge": 1.06, "iao_charge_in_the_clean_stack": 1.03}, {"atom": "O195", "bonds_angstrom": {"Ga2": 1.822, "Ga11": 1.857, "Hf144": 2.59}, "bond_angles_degrees": [89.9, 110.0, 133.6], "iao_charge": -0.82, "iao_charge_in_the_clean_stack": -0.8}], "distances_across_the_defect_angstrom": {"Ga11–Hf174": 3.19, "Ga11–Zn51": 3.26, "Zn51–Hf174": 4.04}, "new_bonds_angstrom": {"Ga11–O195": 1.86, "Zn51–O78": 1.91, "Zn60–O213": 2.15, "O64–Hf173": 2.15, "O89–Hf174": 2.23, "O136–Hf147": 2.67, "Hf166–O184": 2.74, "Hf171–O255": 2.38}, "broken_bonds_angstrom": {"Ga2–O78": 3.55, "Ga2–O91": 3.08, "Ga15–O195": 2.67, "In23–O114": 3.1, "Zn51–O196": 3.35, "O97–Hf178": 2.84, "O117–Hf164": 3.42, "O129–Hf179": 2.95, "O140–Hf179": 3.01, "Hf143–O195": 2.88, "Hf171–O182": 3.12}, "largest_move_of_a_host_atom_angstrom": {"within 5 Å": 1.29, "beyond": 0.55}, "included_correction_for_periodic_images_eV": 0.12}], "passivated_in_HSE06": [{"charge": "+1", "net_spin_moment_mu_B": 0, "atoms": [{"atom": "Cl261", "bonds_angstrom": {"Zn51": 2.266, "Hf174": 2.889}, "bond_angles_degrees": [106.4], "iao_charge": -0.4}, {"atom": "Ga2", "bonds_angstrom": {"O90": 1.818, "O78": 1.837, "O212": 1.839, "O249": 1.857}, "bond_angles_degrees": [96.3, 98.1, 99.2, 111.4, 119.3, 129.8], "iao_charge": 1.06, "iao_charge_in_the_clean_stack": 1.06}, {"atom": "O91", "bonds_angstrom": {"Hf147": 1.988, "Hf144": 2.066, "In23": 2.26}, "bond_angles_degrees": [94.5, 105.3, 149.9], "iao_charge": -0.78, "iao_charge_in_the_clean_stack": -0.76}, {"atom": "O195", "bonds_angstrom": {"Ga11": 1.979, "Ga15": 1.99, "Hf143": 2.18, "Hf144": 2.416}, "bond_angles_degrees": [86.4, 88.8, 96.9, 99.9, 124.5, 146.9], "iao_charge": -0.8, "iao_charge_in_the_clean_stack": -0.8}, {"atom": "Ga21", "bonds_angstrom": {"O85": 1.786, "O197": 1.863, "O213": 1.869, "O251": 1.907}, "bond_angles_degrees": [85.3, 99.6, 101.7, 103.0, 113.0, 146.0], "iao_charge": 1.03, "iao_charge_in_the_clean_stack": 1.03}, {"atom": "O227", "bonds_angstrom": {"Ga12": 1.831, "Zn51": 2.011, "In26": 2.096}, "bond_angles_degrees": [90.2, 106.2, 122.7], "iao_charge": -0.92, "iao_charge_in_the_clean_stack": -0.8}, {"atom": "In23", "bonds_angstrom": {"O114": 2.132, "O90": 2.143, "O259": 2.155, "O113": 2.238, "O91": 2.26, "O196": 2.348}, "iao_charge": 1.16, "iao_charge_in_the_clean_stack": 1.18}, {"atom": "O212", "bonds_angstrom": {"Ga2": 1.839, "Ga12": 1.855, "Hf144": 2.166}, "bond_angles_degrees": [112.5, 118.1, 128.3], "iao_charge": -0.76, "iao_charge_in_the_clean_stack": -0.77}], "new_bonds_angstrom": {"Ga11–O195": 1.98, "Zn51–O113": 1.99, "Zn51–O227": 2.01, "Zn51–Cl261": 2.27, "O64–Hf173": 2.11, "O89–Hf174": 2.25, "O136–Hf147": 2.61, "Hf174–Cl261": 2.89}, "broken_bonds_angstrom": {"Ga2–O91": 2.88, "Ga2–O195": 2.82, "Ga21–O227": 2.74, "In23–O212": 2.61, "Zn42–O112": 2.52, "Zn51–O114": 2.55, "Zn51–O209": 3.66, "O64–Hf180": 2.96, "O89–Hf173": 3.0, "O109–Hf147": 3.02, "O117–Hf164": 2.94, "O140–Hf179": 2.85}, "largest_move_of_a_host_atom_angstrom": {"within 5 Å": 1.38, "beyond": 0.53}, "included_correction_for_periodic_images_eV": 0.01, "near_atoms_angstrom": {"Cl261": [0.0, 0.0, 0.0], "Zn51": [2.0, 1.03, -0.28], "Ga11": [-1.94, 1.93, 0.01], "Hf174": [-0.71, 0.33, 2.78], "O78": [-2.72, 0.61, -0.89], "O210": [-0.16, -1.57, 2.47], "O114": [2.62, -1.42, 0.05], "O130": [-1.67, 1.83, 1.84], "In28": [-2.36, -1.44, -1.36], "O117": [1.09, 1.28, 2.72], "O191": [-0.74, 3.08, -0.61], "O95": [0.1, 1.15, -3.15], "Hf161": [1.54, -2.57, 1.55], "O209": [1.38, -1.67, -2.68], "O104": [-1.02, -2.88, -1.82], "O63": [-2.8, -2.32, 0.43], "Ga33": [2.4, -2.44, -1.48], "O227": [2.18, 2.8, -1.21], "O113": [3.54, 0.97, 0.98], "O196": [3.15, 0.51, -2.07], "In26": [0.42, 3.06, -2.33], "O213": [1.7, -3.71, -0.31], "In23": [4.48, -0.5, -0.42], "O195": [-3.58, 2.98, 0.39], "Hf147": [-4.09, -1.53, 1.7], "Ga2": [-4.28, 1.19, -1.66], "Ga12": [3.75, 2.26, -1.96], "O91": [-4.86, 0.15, 0.97], "Hf143": [-2.71, 3.55, 2.31], "O85": [1.77, 4.67, 0.78], "O249": [-3.58, 1.92, -3.22], "O90": [-5.04, -0.44, -1.97], "O251": [0.55, 5.24, -1.99], "O212": [5.24, 1.96, -0.89], "O259": [5.33, -2.3, 0.41], "Hf144": [5.37, 2.04, 1.27], "Ga21": [2.0, -5.49, -0.78], "Ga15": [-4.64, 4.61, -0.01], "O197": [3.05, -5.35, -2.31]}}], "higher_forms_with_the_passivant": {"charge +1": {"HSE06": [{"eV_higher": 0.06, "net_spin_moment_mu_B": 0, "new_bonds_angstrom": {"Ga11–O195": 1.94, "In28–Cl261": 2.79, "Zn51–Cl261": 2.19, "O64–Hf173": 2.11, "O89–Hf174": 2.24, "O136–Hf147": 2.58, "Hf174–Cl261": 2.82}, "broken_bonds_angstrom": {"Ga2–O91": 2.83, "Ga2–O195": 2.84, "In23–O196": 2.7, "O64–Hf180": 2.97, "O89–Hf173": 2.95, "O109–Hf147": 2.99, "O117–Hf164": 2.96, "O140–Hf179": 2.86}}], "r²SCAN": [{"eV_higher": 0.04, "net_spin_moment_mu_B": 0, "new_bonds_angstrom": {"Ga11–O195": 1.97, "Zn51–O113": 1.99, "Zn51–Cl261": 2.23, "O64–Hf173": 2.12, "O89–Hf174": 2.24, "O136–Hf147": 2.55, "Hf174–Cl261": 2.9}, "broken_bonds_angstrom": {"Ga2–O91": 2.97, "Ga2–O195": 2.85, "In23–O212": 2.64, "In28–O90": 3.11, "Zn51–O209": 3.32, "O64–Hf180": 2.92, "O89–Hf173": 2.96, "O109–Hf147": 2.88, "O117–Hf164": 3.13, "O140–Hf179": 2.85}}, {"eV_higher": 0.2, "net_spin_moment_mu_B": 0, "new_bonds_angstrom": {"Ga11–O195": 2.0, "Ga11–Cl261": 2.63, "Zn51–Cl261": 2.16, "O64–Hf173": 2.17, "O89–Hf174": 2.23, "Hf174–Cl261": 2.75}, "broken_bonds_angstrom": {"Ga2–O195": 2.51, "O89–Hf173": 2.85, "O109–Hf147": 3.0}}, {"eV_higher": 0.23, "net_spin_moment_mu_B": 0, "new_bonds_angstrom": {"Ga11–O195": 1.98, "Zn51–Cl261": 2.17, "O64–Hf173": 2.63, "O89–Hf174": 2.37, "Hf174–Cl261": 2.72}, "broken_bonds_angstrom": {"Ga2–O195": 2.53}}, {"eV_higher": 0.42, "net_spin_moment_mu_B": 0, "new_bonds_angstrom": {"Ga11–O195": 1.96, "Ga11–Cl261": 2.65, "Zn51–O104": 2.04, "Zn51–Cl261": 2.22, "Zn60–O213": 2.22, "O89–Hf174": 2.43, "Hf171–O255": 2.59, "Hf174–Cl261": 2.79}, "broken_bonds_angstrom": {"Ga2–O91": 2.72, "Ga2–O195": 2.67, "Zn51–O196": 3.4}}]}}, "charges_tried_and_not_held_with_the_passivant": {"r²SCAN": {"0": "an electron lay in the stack's own empty states, wholly or in part"}}, "run_times": ["r²SCAN relaxation in our DFT code, 46 runs (259 to 260 atoms): 187 to 568 s each on 16 vCPUs (AMD EPYC, Intel Xeon).", "search of the defect's forms with the learned potential PET-MAD, 4 runs (259 to 260 atoms): 219 to 560 s each on 16 vCPUs (AMD EPYC).", "r²SCAN single point with a search for lower states in our DFT code, 6 runs (259 to 260 atoms): 183 to 320 s each on 32 vCPUs (AMD EPYC, Intel Xeon).", "r²SCAN rough single points on the proposed forms in our DFT code, 7 runs (259 to 260 atoms): 45 to 233 s each on 16 vCPUs (AMD EPYC, Intel Xeon).", "relaxations with a learned potential, and not DFT, 8 runs (259 to 260 atoms): 9 to 16 s each on one shared H100.", "HSE06 relaxation in our DFT code, 5 runs (259 to 260 atoms): 405 to 1,005 s each on 32 vCPUs (AMD EPYC).", "HSE06 single point with a search for lower states in our DFT code (260 atoms): 1,134 s on 32 vCPUs (AMD EPYC).", "HSE06 single point with a search for lower states in our DFT code, 3 runs (259 to 260 atoms): 59 to 72 s each on one H200.", "HSE06 single point with a search for lower states in our DFT code (259 atoms): 65 s on one H100.", "HISS single point with a search for lower states in our DFT code, 2 runs (259 atoms): 83 to 92 s each on one H200.", "HISS single point with a search for lower states in our DFT code (260 atoms): 1,857 s on 32 vCPUs (Intel Xeon).", "HISS single point with a search for lower states in our DFT code, 2 runs (259 to 260 atoms): 82 to 88 s each on one H100.", "TASK single point with a search for lower states in our DFT code, 4 runs (259 to 260 atoms): 219 to 338 s each on 32 vCPUs (AMD EPYC).", "HSE06 relaxation in our DFT code, 2 runs (260 atoms): 27 to 34 s each on one H200."]}